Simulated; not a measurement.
{"formula": "NaBa3Ru2O9", "space_group": "P6_3/mmc", "property": "Bader charges", "method": {"name": "r²SCAN, with Bader's analysis of the density", "program": "our DFT code", "known_error": "In our tests on over 100 crystals, our DFT code's and VASP's mean charges of an element differed by 0.01 e in the median, and by about 0.3 e at most, in perchlorates, where our DFT code's match a calculation with all the electrons."}, "notes": ["Sites are numbered by element in the order of the structure's list, and are given only where an element's atoms differ by 0.05 e or more.", "A Bader charge is not an oxidation state: in a salt it's usually smaller, and in an alloy it also counts how the atoms share the space.", "Our own script averages the atoms' charges, and gives any maximum of the density on a bond between two like atoms of a non-metal or metalloid to those atoms.", "Electrons between the atoms, as in an electride, count as an atom's unless the density has a maximum there.", "The remaining notes are on the crystal's structure and ground state.", "Without a U, r²SCAN can turn an insulating oxide or halide with moments into a metal.", "r²SCAN can give a metal moments that are too large, or that the real one lacks, and can choose the wrong order."], "caution": "The crystal's structure or ground state is in some doubt; see the notes after the results.", "values": {"mean_charges_e": {"Na": 0.87, "Ba": 1.63, "Ru": 2.1, "O": -1.11}, "charges_of_unlike_sites_e": {"O1": -1.16, "O2": -1.08}, "mean_basin_volumes_Å3": {"Na": 6.8, "Ba": 23.1, "Ru": 9.4, "O": 13.4}}, "structure": {"cell": {"a": 5.865, "c": 14.484}, "sites": [["Na", "2a", 0, 0, 0], ["Ba", "2b", 0, 0, 0.25], ["Ba", "4f", "1/3", "2/3", 0.0913], ["Ru", "4f", "1/3", "2/3", 0.6549], ["O", "6h", 0.5174, 0.0348, 0.25], ["O", "12k", 0.1774, 0.3548, 0.5899]], "relaxed_in": "r²SCAN", "starting_structure": "a measured one from the Crystallography Open Database"}, "ground_state": {"method": "r²SCAN", "program": "our DFT code", "energy_above_hull_meV_per_atom": 0, "magnetic_order": "antiferromagnetic"}, "notes_on_the_results": {"notes": ["The remaining notes are on the crystal's structure and ground state.", "The Ru ions lie on a symmetry axis and, by a rough count from the net moment, may have their d level partly filled. Uniform strains that split it led to no clearly lower state, but no run started from a Jahn–Teller distortion that alternates from ion to ion. So r²SCAN could have missed a gap that needs such a distortion, or an order of the orbitals or charges.", "The ground state's Fermi level lies about 0.1 eV below a gap of about 0.9 eV, with 2 holes between them for every 30 atoms.", "The ground state leaves out spin–orbit coupling, which is strong on Ru, and can change or remove the moments, and with them the order and any gap."]}, "run_times": {"this_property": ["Our DFT code, r²SCAN single point with Bader charges (30 atoms, 400 k-points, spin-polarised): 2.2 min on 16 vCPUs (AMD EPYC)."]}}